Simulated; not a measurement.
{"material": "amorphous SiO₂/largely crystalline HfO₂ with an oxide layer of 75% La and 25% Ga", "family": "dipole layers between amorphous silica and largely crystalline hafnia", "design": {"dopant": "La", "codopant": "Ga", "share": 25}, "added_cations_1e14_per_cm2": {"Ga": 1.81, "La": 5.44}, "method": "Learned potentials made this structure. NEP89 quenched the two films, and PET-MAD relaxed them, and then, with every mass set to 25 u, melted the middle of the stack at 5000 K, held it at 3200 K for 4.5 ps, cooled it to 1400 K in 9 ps and then to 100 K, and relaxed it. r²SCAN at 500 eV (PAW, Γ point, dipole correction) then relaxed it for up to 12 steps, towards 0.12 eV/Å. Atoms tagged 0 stayed where the potentials put them, and those tagged 2 moved as one body. The undoped stacks' and crystalline oxides' values were calculated beforehand in the DFT code, with the same PAW files. A threshold shift is the vacuum step of a blank, which is the same stack with a layer of HfO₂, less this stack's.", "check_against_measurements": "This method missed its check: for six elements, differences between mean shifts were 0.32 V off, where 0.25 was allowed and predicting no change gives 0.44. That supports a large change's direction, and not its size. The other quantities are unchecked. No measured shift was compared for Ga.", "limits": "There is no silicon channel, gate metal or fixed charge, and the layer was put at the interface by hand. The potentials have no explicit long-range electrostatics. PET-MAD's energies favour large dipoles more than r²SCAN's do, so it probably exaggerates differences between layers. The slab's free faces can set its gap. The melt's height is fixed by an assumed volume for each oxide, which the added thickness mostly repeats.", "note": "This is one small glass. Its step scatters from glass to glass by 0.6 to 1.2 V, depending on the layer, so only the mean of many is a prediction. A state's shares are as the DFT code divides it among the atoms, and another division would give other shares.", "zero_of_the_shifts": "The blank only adds HfO₂ to HfO₂, which should shift nothing, yet its vacuum step lies 0.26 ± 0.05 V from that of the stack with no layer, for an unknown cause. So the zero of these shifts is unsure by about that much, and those from the blank were mostly more negative than the measured ones.", "threshold_shift_of_all_cells_V": {"mean": -0.557, "standard_error": 0.062, "cells": 128, "mean_from_the_stack_with_no_layer": -0.292}, "r2SCAN": {"vacuum_step_hafnia_less_silica_eV": -1.72, "slab_gap_eV": 3.723, "highest_filled_state_shares": {"O": 0.93, "Si": 0.01, "Hf": 0.01, "La": 0.05, "Ga": 0.0}, "lowest_empty_state_shares": {"O": 0.39, "Si": 0.0, "Hf": 0.61, "La": 0.0, "Ga": 0.0}, "threshold_shift_V": 0.972, "largest_force_left_eV_per_angstrom": 0.333, "dopants": {"Ga": {"effective_coordination_number": 3.93, "oxygen_bond_angstrom": 1.855, "share_of_its_oxygens_on_Si": 0.33, "share_of_its_oxygens_on_Hf": 0.5}, "La": {"effective_coordination_number": 4.9, "oxygen_bond_angstrom": 2.396, "share_of_its_oxygens_on_Si": 0.68, "share_of_its_oxygens_on_Hf": 0.21}}, "Si_O_Si_bridges": 40, "oxygens_on_one_Si": 16, "O_O_bonds": 0}, "structure_from_the_learned_potentials": {"cell_angstrom": [10.5, 10.5, 29.0], "elements": "O Si Si O Si Si O O O O O O O O Si Si O Si O O Si O Si O O O O O O O O O Si Si Si Si O Si O O O O O O O O O Si Si Si O O Si O Si Si Si O O Si O Si O O O O O O O O Si O O O O Hf O Hf Hf O O Hf O O Hf O O O O O O O O O Hf O O O O Hf Hf O Hf Hf Hf O O Hf O Hf O O Hf Hf Hf O Hf O Hf Hf O Hf O O O O O O O O O O O O Hf O O Hf O O Hf Hf O O O O O O La O O Ga O O O La La O Ga La O O La La", "tags": "00111101010010011110101010000111100000111001111110000100010111100000100121211221211121122222111212121221122221222221121211111112212111122221121211111111111111111111", "positions_angstrom": [[3.792, 8.636, 7.528], [7.759, 6.128, 5.795], [9.723, 1.711, 9.526], [5.408, 9.253, 12.284], [0.21, 8.574, 8.843], [1.544, 10.42, 10.793], [2.529, 9.743, 5.599], [3.962, 5.143, 9.711], [0.84, 8.974, 7.402], [10.06, 7.09, 9.041], [9.82, 1.981, 7.93], [0.315, 0.647, 5.91], [1.261, 8.981, 10.027], [5.934, 2.507, 5.504], [5.158, 8.145, 8.269], [5.851, 9.469, 10.757], [7.618, 4.2, 11.852], [3.138, 1.381, 8.902], [9.825, 6.974, 18.93], [5.305, 6.587, 7.887], [5.992, 8.71, 13.733], [7.894, 6.068, 7.406], [9.082, 2.437, 14.676], [7.062, 10.428, 5.459], [6.661, 2.952, 9.633], [6.581, 5.103, 5.347], [7.075, 1.338, 7.656], [5.059, 8.904, 5.221], [7.426, 7.683, 5.386], [4.965, 8.494, 9.814], [9.38, 9.477, 8.91], [5.889, 0.5, 10.214], [7.875, 3.796, 10.331], [0.003, 4.905, 5.934], [1.467, 10.311, 6.683], [2.9, 5.617, 5.728], [6.392, 8.9, 7.526], [5.436, 4.038, 5.812], [1.605, 0.113, 12.396], [3.905, 3.554, 11.807], [9.383, 3.105, 10.29], [0.161, 3.307, 5.78], [8.515, 2.015, 5.608], [3.011, 0.414, 10.212], [5.054, 9.458, 14.852], [0.555, 1.074, 10.148], [2.801, 2.885, 9.397], [1.095, 6.94, 14.895], [6.105, 1.532, 8.956], [7.073, 1.446, 6.038], [10.377, 5.223, 7.532], [4.625, 1.343, 8.236], [3.629, 8.592, 5.892], [8.398, 5.199, 9.642], [6.535, 8.962, 5.887], [9.963, 1.967, 6.31], [4.356, 5.309, 8.152], [4.543, 6.219, 19.59], [9.2, 5.596, 5.212], [3.027, 4.052, 10.536], [9.649, 9.446, 11.569], [8.694, 9.774, 10.349], [8.439, 0.866, 10.087], [1.372, 5.433, 5.26], [4.016, 4.548, 5.141], [2.956, 5.472, 7.353], [5.168, 4.098, 7.427], [2.117, 0.875, 7.757], [0.505, 7.231, 16.397], [3.246, 7.139, 5.32], [9.157, 5.873, 8.385], [7.353, 8.919, 10.56], [4.267, 7.452, 23.859], [6.934, 0.85, 17.762], [0.77, 10.267, 23.814], [6.174, 10.447, 19.564], [4.21, 9.155, 20.218], [0.769, 3.647, 22.324], [4.27, 8.898, 22.337], [0.716, 10.084, 16.808], [6.021, 5.062, 21.843], [2.602, 5.122, 19.648], [7.454, 6.226, 19.588], [7.734, 1.162, 20.08], [4.268, 3.646, 22.327], [10.156, 3.334, 13.831], [2.151, 6.928, 18.884], [6.021, 10.312, 21.853], [0.768, 5.012, 23.799], [7.766, 10.266, 23.814], [7.771, 5.013, 23.8], [2.519, 5.06, 21.844], [7.807, 3.769, 20.232], [1.745, 8.384, 14.496], [2.686, 0.034, 19.712], [7.766, 2.208, 23.855], [9.246, 9.236, 18.113], [7.766, 7.453, 23.858], [4.996, 4.886, 15.451], [6.018, 6.308, 23.429], [7.832, 7.764, 18.36], [4.267, 2.206, 23.858], [0.769, 8.9, 22.34], [0.63, 1.496, 17.032], [8.048, 2.486, 18.44], [2.519, 2.532, 22.042], [9.519, 7.786, 22.048], [7.769, 8.899, 22.338], [9.517, 10.312, 21.858], [6.021, 4.82, 19.754], [6.018, 7.785, 22.046], [2.518, 10.313, 21.855], [9.518, 6.307, 23.43], [9.517, 1.065, 23.438], [2.518, 6.308, 23.429], [0.801, 9.54, 20.005], [9.416, 5.169, 19.662], [0.769, 2.208, 23.854], [9.352, 10.399, 19.778], [6.018, 1.061, 23.436], [2.194, 1.612, 18.484], [0.664, 8.284, 18.028], [5.966, 8.776, 18.32], [6.054, 3.441, 18.258], [0.799, 4.332, 20.087], [9.365, 2.284, 16.321], [4.487, 1.11, 19.58], [9.518, 2.533, 22.044], [4.273, 10.264, 23.811], [7.51, 2.904, 14.582], [4.27, 5.012, 23.8], [4.177, 7.071, 16.668], [1.796, 1.652, 15.418], [9.899, 1.52, 18.768], [4.135, 7.85, 18.555], [9.519, 5.06, 21.842], [6.017, 2.533, 22.043], [7.767, 3.648, 22.325], [2.519, 7.786, 22.047], [4.162, 3.781, 20.171], [4.162, 2.504, 18.109], [2.518, 1.063, 23.437], [7.738, 9.073, 20.197], [0.769, 7.453, 23.858], [7.221, 6.901, 16.73], [1.601, 4.443, 11.215], [9.134, 0.894, 14.215], [2.082, 5.63, 14.983], [10.108, 4.952, 12.268], [7.463, 9.282, 14.047], [4.596, 2.007, 13.946], [3.382, 5.375, 16.211], [9.093, 4.166, 18.079], [10.424, 6.689, 13.783], [2.744, 9.304, 18.072], [9.889, 9.343, 13.744], [5.716, 3.906, 13.346], [3.071, 4.323, 17.738], [5.802, 6.568, 15.691], [6.442, 0.842, 15.386], [5.855, 7.095, 13.93], [4.435, 1.294, 16.662], [2.968, 10.016, 15.622], [2.429, 2.236, 13.229]]}, "structure_after_r2SCAN": {"cell_angstrom": [10.5, 10.5, 29.0], "elements": "O Si Si O Si Si O O O O O O O O Si Si O Si O O Si O Si O O O O O O O O O Si Si Si Si O Si O O O O O O O O O Si Si Si O O Si O Si Si Si O O Si O Si O O O O O O O O Si O O O O Hf O Hf Hf O O Hf O O Hf O O O O O O O O O Hf O O O O Hf Hf O Hf Hf Hf O O Hf O Hf O O Hf Hf Hf O Hf O Hf Hf O Hf O O O O O O O O O O O O Hf O O Hf O O Hf Hf O O O O O O La O O Ga O O O La La O Ga La O O La La", "tags": "00111101010010011110101010000111100000111001111110000100010111100000100121211221211121122222111212121221122221222221121211111112212111122221121211111111111111111111", "positions_angstrom": [[3.792, 8.636, 7.528], [7.759, 6.128, 5.795], [9.743, 1.678, 9.528], [5.629, 9.22, 12.271], [0.225, 8.559, 8.827], [1.607, 10.375, 10.728], [2.529, 9.743, 5.599], [3.943, 5.186, 9.7], [0.84, 8.974, 7.402], [10.054, 7.084, 9.058], [9.82, 1.981, 7.93], [0.315, 0.647, 5.91], [1.332, 8.957, 9.956], [5.934, 2.507, 5.504], [5.158, 8.145, 8.269], [5.926, 9.427, 10.71], [7.579, 4.153, 11.816], [3.138, 1.407, 8.875], [10.294, 6.839, 18.472], [5.305, 6.587, 7.887], [6.367, 8.531, 13.595], [7.894, 6.068, 7.406], [9.302, 2.28, 14.404], [7.062, 10.428, 5.459], [6.642, 2.927, 9.624], [6.581, 5.103, 5.347], [7.075, 1.338, 7.656], [5.059, 8.904, 5.221], [7.426, 7.683, 5.386], [4.962, 8.489, 9.817], [9.42, 9.494, 8.856], [5.937, 0.474, 10.2], [7.86, 3.768, 10.304], [0.003, 4.905, 5.934], [1.467, 10.311, 6.683], [2.9, 5.617, 5.728], [6.392, 8.9, 7.526], [5.436, 4.038, 5.812], [1.671, -0.033, 12.335], [3.808, 3.542, 11.716], [9.368, 3.084, 10.251], [0.161, 3.307, 5.78], [8.515, 2.015, 5.608], [3.043, 0.444, 10.182], [5.515, 9.216, 14.818], [0.59, 1.079, 10.186], [2.778, 2.921, 9.305], [1.663, 6.806, 14.47], [6.099, 1.511, 8.941], [7.073, 1.446, 6.038], [10.377, 5.223, 7.532], [4.625, 1.343, 8.236], [3.629, 8.592, 5.892], [8.405, 5.186, 9.642], [6.535, 8.962, 5.887], [9.963, 1.967, 6.31], [4.356, 5.309, 8.152], [4.991, 6.094, 19.189], [9.2, 5.596, 5.212], [2.981, 4.089, 10.448], [9.72, 9.242, 11.474], [8.749, 9.704, 10.321], [8.5, 0.811, 10.146], [1.372, 5.433, 5.26], [4.016, 4.548, 5.141], [2.956, 5.472, 7.353], [5.168, 4.098, 7.427], [2.117, 0.875, 7.757], [1.041, 7.121, 15.958], [3.246, 7.139, 5.32], [9.157, 5.873, 8.385], [7.398, 8.848, 10.415], [4.723, 7.308, 23.468], [7.404, 0.651, 17.591], [1.225, 10.122, 23.423], [6.608, 10.243, 19.274], [4.682, 8.991, 19.826], [1.225, 3.502, 21.933], [4.725, 8.754, 21.946], [1.195, 9.993, 16.25], [6.477, 4.917, 21.452], [3.064, 4.988, 19.24], [7.919, 6.073, 19.168], [8.195, 0.993, 19.816], [4.724, 3.502, 21.936], [10.189, 3.402, 13.614], [2.604, 6.775, 18.458], [6.477, 10.167, 21.462], [1.224, 4.868, 23.408], [8.222, 10.122, 23.423], [8.227, 4.869, 23.408], [2.975, 4.916, 21.452], [8.263, 3.651, 19.858], [2.343, 8.201, 14.033], [3.142, -0.141, 19.288], [8.222, 2.064, 23.464], [9.702, 9.109, 17.658], [8.222, 7.309, 23.467], [5.413, 4.579, 15.046], [6.474, 6.164, 23.038], [8.302, 7.589, 17.932], [4.723, 2.062, 23.466], [1.225, 8.756, 21.949], [0.993, 1.356, 16.681], [8.498, 2.361, 18.169], [2.975, 2.387, 21.651], [9.975, 7.641, 21.657], [8.224, 8.755, 21.947], [9.973, 10.168, 21.467], [6.455, 4.699, 19.365], [6.474, 7.641, 21.656], [2.974, 10.168, 21.464], [9.974, 6.163, 23.038], [9.973, 0.92, 23.048], [2.974, 6.164, 23.038], [1.24, 9.394, 19.606], [9.896, 5.059, 19.268], [1.224, 2.064, 23.463], [9.789, 10.224, 19.386], [6.474, 0.917, 23.045], [2.64, 1.423, 18.062], [1.162, 8.177, 17.57], [6.441, 8.62, 17.922], [6.516, 3.296, 17.896], [1.263, 4.203, 19.719], [9.533, 2.039, 16.055], [4.939, 0.934, 19.143], [9.974, 2.389, 21.653], [4.728, 10.12, 23.42], [7.673, 2.433, 14.269], [4.726, 4.868, 23.409], [4.692, 6.723, 16.327], [2.0, 1.936, 15.139], [10.342, 1.372, 18.453], [4.582, 7.707, 18.084], [9.975, 4.916, 21.451], [6.473, 2.388, 21.652], [8.223, 3.503, 21.934], [2.975, 7.642, 21.656], [4.622, 3.642, 19.793], [4.615, 2.336, 17.694], [2.974, 0.919, 23.046], [8.216, 8.879, 19.807], [1.224, 7.308, 23.467], [7.706, 6.686, 16.313], [1.525, 4.453, 11.071], [9.7, 0.804, 13.873], [2.531, 5.422, 14.566], [10.028, 5.106, 12.043], [7.867, 9.084, 13.862], [4.181, 1.533, 13.44], [3.807, 5.127, 15.81], [9.617, 3.988, 17.736], [10.87, 6.62, 13.464], [3.177, 9.146, 17.682], [10.362, 9.18, 13.607], [5.69, 3.219, 13.114], [3.504, 4.135, 17.369], [6.272, 6.238, 15.316], [7.143, 0.36, 15.39], [6.282, 6.924, 13.624], [4.977, 1.26, 16.172], [3.452, 10.24, 14.71], [2.032, 2.378, 12.921]]}, "run_times": ["melt and quench of 2 cells with the learned potential PET-MAD, 64 runs (164 atoms): 2,234 to 7,259 s each on 4 vCPUs (AMD EPYC, Intel Xeon).", "r²SCAN relaxation, 128 runs (164 atoms): 120 to 1,363 s each on 16 vCPUs (AMD EPYC, Intel Xeon).", "HSE06 single point, 4 runs (164 atoms): 431 to 812 s each on 16 vCPUs (AMD EPYC, Intel Xeon)."]}